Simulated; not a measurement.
{"formula": "Ce2Te7O17Br2", "space_group": "P2/c", "property": "orbital make-up of the electronic states", "method": {"name": "r²SCAN, with Löwdin's projections of the states", "program": "our DFT code", "known_error": "In our tests on 61 crystals, our DFT code and VASP agreed within 0.05 eV on a centre and 1 point on a share nine times in ten, but another choice of orbitals often changes a share by 10 to 60% of itself, and typically moves a centre by 0.1 eV, or by 0.3 for an early metal's d and 0.7 for a metal's p."}, "notes": ["Our DFT code projects the states on free atoms' orbitals, made orthogonal by Löwdin's method, and our own script averages over energy, so counts and shares are approximate.", "A shell's centre is the mean energy of the middle 80% of its filled states, over all its element's atoms, and its marks are the means around their 10% and 90% points. Its count includes its share of the bonds, so a formally empty shell has one too.", "What a shell has below the lowest energy that is counted, as in the 2s bands of N, O and F, is left out, so its count can be short.", "Energies are from the valence-band top, and states are counted down to −12 eV, or −17 for Te 5s. A shell may have gaps between its marks, so its centre is a mean and needn't be a level. Weight in a distant band can pull a mark far out, and the centre too.", "The shares of the highest filled and the lowest empty state are means over any states that are degenerate with them. Those within 0.3 eV can differ, since a flatter band nearby can outweigh that state.", "The rest of the states lies in shells that aren't named, such as most elements' outer s, or in no orbital, as between the atoms. Most metals' empty p shells aren't projected on, so their neighbours' counts and shares take in part of that weight.", "The d shell of Ce is wide enough to take in part of the neighbours' states, so its weight in the filled states can be too high.", "These states are calculated without spin–orbit coupling, which would split Br 4p, Ce 4f and Te 5p.", "The remaining notes are on the crystal's structure and ground state.", "The gap in r²SCAN is typically 20 to 30% too narrow, by our tests.", "With spin–orbit coupling a gap in r²SCAN is usually too narrow, so it needn't be nearer the real one than the gap without."], "caution": "The crystal's structure or ground state is in some doubt; see the notes after the results.", "values": {"filled_shells": {"Ce 5d": {"electrons_per_atom": 1.4, "centre_eV": -3.56, "lower_mark_eV": -6.2, "upper_mark_eV": -1.7}, "Ce 4f": {"electrons_per_atom": 0.9, "centre_eV": -2.1, "lower_mark_eV": -4.1, "upper_mark_eV": -0.8}, "Te 5s": {"electrons_per_atom": 1.4, "centre_eV": -8.46, "lower_mark_eV": -11.4, "upper_mark_eV": -1.2}, "Te 5p": {"electrons_per_atom": 1.9, "centre_eV": -4.5, "lower_mark_eV": -6.9, "upper_mark_eV": -1.5}, "Br 4p": {"electrons_per_atom": 5.6, "centre_eV": -0.86, "lower_mark_eV": -2.4, "upper_mark_eV": -0.2}, "O 2p": {"electrons_per_atom": 4.9, "centre_eV": -2.89, "lower_mark_eV": -6.3, "upper_mark_eV": -1.2}}, "shares_within_0.3_eV_of_the_valence_band_top_percent": {"Br 4p": 61, "O 2p": 22, "Te 5s": 8, "Te 5p": 5, "Ce 4f": 2, "the rest": 1}, "shares_within_0.3_eV_of_the_conduction_band_bottom_percent": {"Ce 4f": 96, "O 2p": 3, "Te 5p": 1, "the rest": 1}, "shares_of_the_highest_filled_state_percent": {"Br 4p": 57, "O 2p": 23, "Te 5s": 10, "Te 5p": 4, "Ce 4f": 3, "the rest": 2}, "shares_of_the_lowest_empty_state_percent": {"Ce 4f": 99, "O 2p": 1}}, "structure": {"cell": {"a": 9.821, "b": 5.434, "c": 20.359, "beta": 110.78}, "sites": [["Ce", "4g", 0.0047, 0.1352, 0.4086], ["Te", "2e", 0, 0.4393, 0.25], ["Te", "4g", 0.2641, 0.3261, 0.579], ["Te", "4g", 0.2852, 0.3969, 0.909], ["Te", "4g", 0.326, 0.018, 0.7552], ["Br", "4g", 0.4708, 0.1673, 0.0807], ["O", "2f", 0.5, 0.8095, 0.25], ["O", "4g", 0.098, 0.2083, 0.2142], ["O", "4g", 0.1159, 0.9016, 0.0325], ["O", "4g", 0.1377, 0.4309, 0.0882], ["O", "4g", 0.1391, 0.1658, 0.8993], ["O", "4g", 0.1576, 0.3636, 0.349], ["O", "4g", 0.2137, 0.1259, 0.6631], ["O", "4g", 0.2219, 0.4076, 0.4766], ["O", "4g", 0.2749, 0.277, 0.8013]], "relaxed_in": "r²SCAN", "starting_structure": "a measured one from the Crystallography Open Database"}, "ground_state": {"method": "r²SCAN", "program": "our DFT code", "energy_above_hull_meV_per_atom": 0, "magnetic_order": "none"}, "notes_on_the_results": {"notes": ["The remaining notes are on the crystal's structure and ground state.", "The ground state's band edges weren't searched for again with spin–orbit coupling, so its gap with that may be too wide."]}, "run_times": {"this_property": ["Our DFT code, r²SCAN single point with density of states (56 atoms, 45 k-points, 180-point k-mesh for the density of states): 7.1 min on 16 vCPUs (Intel Xeon)."]}}